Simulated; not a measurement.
{"material": "Au(111) on Al₂SiO₅(101) (andalusite structure)", "family": "metal films on oxides and halides", "design": {"metal": "Au(111)", "substrate": "Al2SiO5(101)"}, "interface": "Au(111) on Al₂SiO₅(101) (andalusite structure)", "metal_structure": "fcc", "model": "A clean film on a clean face, at 0 K. It is strained to a common cell with at least six of its atoms to a layer, and never to a smaller one or a multiple of that, even where the two lattices match, so it usually meets the face at many different sites. The work of adhesion is the work to part them, or twice the metal's surface energy if that is less. The contact angle follows from it by the Young–Dupré equation.", "method": "r²SCAN+rVV10 with PAW at 450 eV, in the DFT code. The learned potential PET-MAD searched for the face's reconstruction and the film's placing, and DFT relaxed the lowest that it found, with the ceramic's lower half held and the film's outer layers rigid. There is no dipole correction. Each material's crystal and surface energy, and an insulator's band edges, were calculated once beforehand, and aren't among this design's timed runs.", "check_against_measurements": {"summary": "The work of adhesion was compared with published wetting, mostly read at second hand (Harding 1970, Ogino 1973, Li 1992, Gladkikh 2015, and others). Nearly all is of liquid drops, whose works were divided by 0.78, the median ratio of the liquids' measured tensions to the calculated surface energies. On 46 pairs, changes were 0.73 J/m² off, against 0.84 for predicting none, but changes of substrate alone were no better than predicting none, and Fe, Co and Ni on silica came out about 1 J/m² too low. So the least change is supported only for a change of metal. A single contact angle, fitted to all pairs, does better, at 0.60. Pairs that reacted in the laboratory were left out, though some are allowed here, such as Ti on MgO. The angle was not scored, and the height and the barrier are unchecked. Three pairs that were found later, on Y₂O₃ and BaTiO₃, were missed by 0.4 to 0.6 J/m², and leave those figures nearly as they are. Only 16 of the listed crystals were compared, so the rest are unchecked, as are films of Sb, Bi and compounds.", "properties": {"work of adhesion": {"bar": "missed, with an error in a change of 0.73 J/m² where at most 0.45 was allowed, and 73% of signs right where 80% were needed", "least_change_taken_as_resolved": "0.8 J/m²"}}, "failed": {"a work of adhesion's change between two substrates": "an error in a change of 0.68 J/m², against a bar of 0.45 and 0.60 for predicting no change"}}, "known_limit": "The work to part is the strained film's, while the metal's surface energy is the unstrained one. The contact angle, the cap on the work of adhesion and any interface energy therefore mix the two, and may be biased where the strain changes the film's area by over 5%, as it does in this cell. The size of that bias wasn't calculated.", "warnings": ["To fit the cell, the film is strained by over 7% in one direction, far more than a thick film would hold. The work to part is that strained film's, while the metal's surface energy, which sets the contact angle and caps the work of adhesion, is the unstrained one."], "work_of_adhesion_J_per_m2": 0.48, "work_to_part_J_per_m2": 0.48, "work_to_part_before_sides_relax_J_per_m2": 0.63, "work_to_part_by_PET_MAD_J_per_m2": 0.09, "given_back_as_sides_relax_J_per_m2": {"film": 0.05, "ceramic": 0.09}, "contact_angle_degrees": 127, "metal_surface_energy_J_per_m2": 1.22, "ceramic_surface_energy_mean_of_both_faces_J_per_m2": 1.45, "first_layer_above_highest_ceramic_atom_angstrom": 2.18, "first_layer_to_nearest_ceramic_atom": {"Au–O": {"least_angstrom": 2.4, "mean_angstrom": 3.1, "film_atoms": 11, "film_atoms_near_the_least": 4, "near_means_within_angstrom": 0.35}, "Au–Si": {"least_angstrom": 3.52, "mean_angstrom": 4.08, "film_atoms": 11, "film_atoms_near_the_least": 4, "near_means_within_angstrom": 0.35}, "Au–Al": {"least_angstrom": 3.26, "mean_angstrom": 3.78, "film_atoms": 11, "film_atoms_near_the_least": 2, "near_means_within_angstrom": 0.35}}, "in_the_top_angstrom_of_a_cell_of_the_bare_face": "4 O, 2 Si and 2 Al", "area_angstrom2": 75.2, "film_principal_strains": [0.0336, -0.0912], "angle_as_laid_between_film_shortest_in_plane_bond_and_face_shortest_repeat_degrees": 16.9, "k_mesh": [3, 3, 1], "electron_barrier_with_HSE06_edges_eV": 2.81, "ceramic_HSE06_gap_on_its_mesh_eV": 6.85, "barrier_range_over_the_middle_atoms_eV": 0.58, "barrier_definition": "The bulk's HSE06 conduction edge, lined up on the electrostatic potential at the slab's middle atoms, less the slab's r²SCAN+rVV10 Fermi level. The range is the span of those atoms' line-ups. That span is between single sites of a thin, relaxed slab, and isn't the mean's error. In 173 test designs the innermost atoms alone moved the mean by at most about 0.25 eV.", "bulk_HSE06_and_r2SCAN_edges_seconds_on_16_CPUs": 148, "crystals": ["Al₂SiO₅ is indexed in Pnnm, with a = 7.768 Å, b = 7.879 Å, c = 5.551 Å, as DFT relaxed it. It started from the Crystallography Open Database's entry 2101671, which PET-MAD relaxed first."], "structure_relaxed_by_PET_MAD": {"cell_angstrom": [[0.0, 7.879, 0.0], [-9.548, 0.0, 0.0], [0.0, 0.0, 29.957]], "elements": ["O", "O", "O", "O", "Si", "Si", "Al", "Al", "Al", "Al", "O", "O", "O", "O", "O", "O", "O", "O", "O", "O", "O", "O", "Al", "Al", "Al", "Al", "Si", "Si", "O", "O", "O", "O", "O", "O", "O", "O", "Si", "Si", "Al", "Al", "Al", "Al", "O", "O", "O", "O", "O", "O", "O", "O", "O", "O", "O", "O", "Al", "Al", "Al", "Al", "Si", "Si", "O", "O", "O", "O", "Au", "Au", "Au", "Au", "Au", "Au", "Au", "Au", "Au", "Au", "Au", "Au", "Au", "Au", "Au", "Au", "Au", "Au", "Au", "Au", "Au", "Au", "Au", "Au", "Au", "Au", "Au", "Au", "Au", "Au", "Au", "Au", "Au", "Au", "Au", "Au", "Au", "Au", "Au", "Au", "Au", "Au", "Au", "Au"], "positions_angstrom": [[-2.531, 2.836, 5.5], [-7.305, 1.103, 5.501], [-9.317, 2.972, 5.743], [-4.543, 0.967, 5.743], [-8.151, 2.102, 6.405], [-3.377, 1.837, 6.405], [-6.015, 0.348, 6.413], [-1.241, 3.59, 6.412], [-2.513, 6.768, 7.293], [-7.286, 5.05, 7.292], [-7.08, 3.266, 6.986], [-2.306, 0.673, 6.986], [-6.903, 6.795, 7.153], [-2.129, 5.022, 7.153], [-4.192, 6.745, 7.666], [-8.966, 5.073, 7.666], [-8.707, 1.139, 7.701], [-3.933, 2.8, 7.701], [-6.07, 1.129, 8.038], [-1.296, 2.809, 8.038], [-5.854, 4.717, 8.269], [-1.08, 7.101, 8.269], [-5.653, 2.854, 8.237], [-0.879, 1.085, 8.238], [-7.319, 0.048, 8.715], [-2.545, 3.891, 8.714], [-4.902, 5.906, 8.825], [-0.128, 5.912, 8.825], [-3.765, 5.032, 9.601], [-8.539, 6.787, 9.601], [-5.779, 6.835, 9.797], [-1.005, 4.984, 9.798], [-0.816, 1.031, 10.083], [-5.59, 2.905, 10.083], [-2.869, 2.867, 10.288], [-7.644, 1.069, 10.29], [-1.721, 1.97, 11.038], [-6.494, 1.966, 11.04], [-8.868, 7.828, 11.145], [-4.094, 3.987, 11.141], [-0.969, 5.014, 11.635], [-5.743, 6.801, 11.634], [-0.766, 3.15, 11.613], [-5.542, 0.784, 11.615], [-5.333, 5.066, 11.849], [-0.557, 6.747, 11.855], [-7.466, 6.736, 12.181], [-2.693, 5.077, 12.177], [-2.425, 1.114, 12.195], [-7.198, 2.821, 12.198], [-9.252, 1.074, 12.736], [-4.479, 2.858, 12.73], [-9.088, 4.604, 12.9], [-4.313, 7.209, 12.899], [-8.88, 2.819, 12.599], [-4.105, 1.115, 12.597], [-0.622, 7.557, 13.47], [-5.401, 4.251, 13.458], [-3.252, 6.036, 13.45], [-8.024, 5.773, 13.452], [-6.85, 4.929, 14.145], [-2.077, 6.877, 14.145], [-8.874, 6.766, 14.382], [-4.106, 5.039, 14.372], [-4.957, 7.596, 17.003], [-4.063, 12.585, 17.063], [-3.212, 9.728, 16.949], [-7.56, 8.301, 16.991], [-6.674, 5.43, 17.069], [-5.81, 10.436, 16.946], [-10.156, 9.027, 16.932], [-9.292, 6.135, 17.059], [-8.406, 11.149, 16.963], [-11.892, 6.886, 17.065], [-11.008, 11.858, 16.999], [-4.707, 9.21, 19.571], [-3.836, 6.345, 19.572], [-2.964, 11.349, 19.564], [-7.308, 9.925, 19.563], [-6.444, 7.063, 19.571], [-5.567, 12.063, 19.567], [-9.909, 10.633, 19.575], [-9.049, 7.785, 19.555], [-8.173, 12.778, 19.571], [-11.651, 8.501, 19.563], [-10.776, 5.623, 19.568], [-4.401, 10.858, 22.09], [-3.533, 7.993, 22.09], [-2.665, 5.128, 22.09], [-7.005, 11.575, 22.09], [-6.137, 8.71, 22.09], [-5.269, 5.845, 22.09], [-9.608, 12.291, 22.09], [-8.74, 9.426, 22.09], [-7.872, 6.561, 22.09], [-11.344, 10.142, 22.09], [-10.476, 7.277, 22.09], [-4.979, 7.516, 24.457], [-4.111, 12.53, 24.457], [-3.243, 9.665, 24.457], [-7.583, 8.232, 24.457], [-6.715, 5.367, 24.457], [-5.847, 10.381, 24.457], [-10.187, 8.948, 24.457], [-9.319, 6.083, 24.457], [-8.451, 11.097, 24.457], [-11.923, 6.8, 24.457], [-11.055, 11.814, 24.457]]}, "structure_relaxed_by_DFT": {"cell_angstrom": [[0.0, 7.879, 0.0], [-9.548, 0.0, 0.0], [0.0, 0.0, 29.957]], "elements": ["O", "O", "O", "O", "Si", "Si", "Al", "Al", "Al", "Al", "O", "O", "O", "O", "O", "O", "O", "O", "O", "O", "O", "O", "Al", "Al", "Al", "Al", "Si", "Si", "O", "O", "O", "O", "O", "O", "O", "O", "Si", "Si", "Al", "Al", "Al", "Al", "O", "O", "O", "O", "O", "O", "O", "O", "O", "O", "O", "O", "Al", "Al", "Al", "Al", "Si", "Si", "O", "O", "O", "O", "Au", "Au", "Au", "Au", "Au", "Au", "Au", "Au", "Au", "Au", "Au", "Au", "Au", "Au", "Au", "Au", "Au", "Au", "Au", "Au", "Au", "Au", "Au", "Au", "Au", "Au", "Au", "Au", "Au", "Au", "Au", "Au", "Au", "Au", "Au", "Au", "Au", "Au", "Au", "Au", "Au", "Au", "Au", "Au"], "positions_angstrom": [[-2.531, 2.836, 5.5], [-7.305, 1.103, 5.501], [-9.317, 2.972, 5.743], [-4.543, 0.967, 5.743], [-8.151, 2.102, 6.405], [-3.377, 1.837, 6.405], [-6.015, 0.348, 6.413], [-1.241, 3.59, 6.412], [-2.513, 6.768, 7.293], [-7.286, 5.05, 7.292], [-7.08, 3.266, 6.986], [-2.306, 0.673, 6.986], [-6.903, 6.795, 7.153], [-2.129, 5.022, 7.153], [-4.192, 6.745, 7.666], [-8.966, 5.073, 7.666], [-8.707, 1.139, 7.701], [-3.933, 2.8, 7.701], [-6.07, 1.129, 8.038], [-1.296, 2.809, 8.038], [-5.854, 4.717, 8.269], [-1.08, 7.101, 8.269], [-5.653, 2.854, 8.237], [-0.879, 1.085, 8.238], [-7.319, 0.048, 8.715], [-2.545, 3.891, 8.714], [-4.902, 5.906, 8.825], [-0.128, 5.912, 8.825], [-3.765, 5.032, 9.601], [-8.539, 6.787, 9.601], [-5.779, 6.835, 9.797], [-1.005, 4.984, 9.798], [-0.835, 1.036, 10.074], [-5.61, 2.901, 10.074], [-2.871, 2.855, 10.28], [-7.644, 1.084, 10.284], [-1.727, 1.967, 11.057], [-6.496, 1.968, 11.059], [-8.877, 7.846, 11.138], [-4.102, 3.97, 11.135], [-0.967, 5.019, 11.625], [-5.741, 6.797, 11.626], [-0.777, 3.149, 11.64], [-5.548, 0.785, 11.641], [-5.351, 5.057, 11.824], [-0.577, 6.759, 11.83], [-7.479, 6.774, 12.126], [-2.703, 5.047, 12.123], [-2.422, 1.105, 12.227], [-7.191, 2.829, 12.233], [-9.253, 1.078, 12.676], [-4.482, 2.856, 12.665], [-9.079, 4.635, 12.84], [-4.312, 7.177, 12.85], [-8.888, 2.826, 12.652], [-4.114, 1.109, 12.66], [-0.691, 7.622, 13.427], [-5.47, 4.188, 13.415], [-3.276, 5.989, 13.382], [-8.047, 5.823, 13.38], [-6.854, 5.025, 14.086], [-2.088, 6.796, 14.089], [-8.917, 6.8, 14.305], [-4.139, 4.994, 14.293], [-4.925, 7.699, 16.473], [-3.985, 12.613, 16.671], [-3.171, 9.775, 16.202], [-7.529, 8.392, 16.51], [-6.603, 5.5, 16.675], [-5.749, 10.48, 16.308], [-10.126, 9.118, 16.325], [-9.246, 6.175, 16.668], [-8.336, 11.187, 16.388], [-11.853, 6.985, 16.654], [-10.937, 11.867, 16.485], [-4.673, 9.267, 18.978], [-3.817, 6.41, 19.021], [-2.914, 11.366, 18.986], [-7.267, 9.977, 18.988], [-6.424, 7.133, 19.01], [-5.518, 12.083, 19.022], [-9.862, 10.674, 19.002], [-9.032, 7.857, 18.991], [-8.134, 12.807, 19.026], [-11.625, 8.575, 18.993], [-10.75, 5.657, 19.016], [-4.424, 10.873, 21.444], [-3.556, 8.008, 21.444], [-2.688, 5.143, 21.444], [-7.028, 11.589, 21.444], [-6.16, 8.724, 21.444], [-5.292, 5.859, 21.444], [-9.632, 12.306, 21.444], [-8.764, 9.441, 21.444], [-7.896, 6.575, 21.444], [-11.368, 10.157, 21.444], [-10.5, 7.292, 21.444], [-5.003, 7.53, 23.811], [-4.135, 12.544, 23.811], [-3.267, 9.679, 23.811], [-7.607, 8.247, 23.811], [-6.739, 5.382, 23.811], [-5.871, 10.396, 23.811], [-10.211, 8.963, 23.811], [-9.343, 6.098, 23.811], [-8.475, 11.112, 23.811], [-11.947, 6.814, 23.811], [-11.079, 11.828, 23.811]]}, "run_times": ["search of a film's placings with PET-MAD (108 atoms): 75 s on 16 vCPUs (AMD EPYC).", "r²SCAN+rVV10 relaxation of a slab, 5 runs (44 to 108 atoms): 62 to 649 s each on 16 vCPUs (AMD EPYC, Intel Xeon).", "r²SCAN+rVV10 levels of a slab (108 atoms): 68 s on 16 vCPUs (Intel Xeon)."]}